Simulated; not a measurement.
{"formula": "BaCaLa2Pt", "space_group": "P4/mmm", "property": "orbital make-up of the electronic states", "method": {"name": "r²SCAN, with Löwdin's projections of the states", "program": "our DFT code", "known_error": "In our tests on 61 crystals, our DFT code and VASP agreed within 0.05 eV on a centre and 1 point on a share nine times in ten, but another choice of orbitals often changes a share by 10 to 60% of itself, and typically moves a centre by 0.1 eV, or by 0.3 for an early metal's d and 0.7 for a metal's p."}, "notes": ["Our DFT code projects the states on free atoms' orbitals, made orthogonal by Löwdin's method, and our own script averages over energy, so counts and shares are approximate.", "A shell's centre is the mean energy of the middle 80% of its filled states, over all its element's atoms, and its marks are the means around their 10% and 90% points. Its count includes its share of the bonds, so a formally empty shell has one too.", "Energies are from the Fermi level, and states are counted down to −12 eV, or −17 for Ba 5p and La 5d. A shell may have gaps between its marks, so its centre is a mean and needn't be a level. Weight in a distant band can pull a mark far out, and the centre too.", "Densities of states are of both spins, and are converged to about 5%, except beside narrow peaks and in dips. Those at the Fermi level are averaged over about 0.1 eV, so beside a steep edge they take in its tail.", "The rest of the states lies in shells that aren't named, such as most elements' outer s, or in no orbital, as between the atoms. Most metals' empty p shells aren't projected on, so their neighbours' counts and shares take in part of that weight.", "The empty d shells of Ba and Ca are projected on for the shares, and not for the counts.", "The d shells of Ba, Ca and La are wide enough to take in part of the neighbours' states, so their weight in the filled states and at the Fermi level can be too high.", "The f shell of La is empty in the free atom, so its count is mixed in from other states, and its weight in the filled states and at the Fermi level depends much on the projection.", "These states are calculated without spin–orbit coupling, which would split Ba 5p and Pt 5d."], "values": {"filled_shells": {"Ba 5p": {"electrons_per_atom": 5.9, "centre_eV": -14.49, "lower_mark_eV": -14.5, "upper_mark_eV": -14.4}, "La 5d": {"electrons_per_atom": 2.3, "centre_eV": -1.53, "lower_mark_eV": -4.3, "upper_mark_eV": -0.2}, "La 4f": {"electrons_per_atom": 0.1, "centre_eV": -2.16, "lower_mark_eV": -4.0, "upper_mark_eV": -0.2}, "Pt 5d": {"electrons_per_atom": 8.9, "centre_eV": -3.87, "lower_mark_eV": -4.3, "upper_mark_eV": -3.4}}, "states_at_the_fermi_level_per_eV_per_atom": 0.93, "mean_states_per_eV_per_atom_in_ranges_from_the_fermi_level": {"−1.5 to 0 eV": 0.82, "−0.3 to 0 eV": 0.87, "0 to 0.3 eV": 1.1, "0 to 1.5 eV": 1.65}, "shares_at_the_fermi_level_percent": {"La 5d": 49, "Ba 5d": 23, "Ca 3d": 7, "La 4f": 4, "Pt 5d": 3, "the rest": 14}, "states_at_the_fermi_level_per_eV_per_atom_of_its_element": {"Ba 5d": 1.05, "Ca 3d": 0.34, "La 5d": 1.15, "La 4f": 0.098, "Pt 5d": 0.12}}, "structure": {"cell": {"a": 5.776, "c": 5.988}, "sites": [["Ba", "1a", 0, 0, 0], ["Ca", "1c", 0.5, 0.5, 0], ["La", "2e", 0, 0.5, 0.5], ["Pt", "1d", 0.5, 0.5, 0.5]], "relaxed_in": "r²SCAN", "starting_structure": "a calculated one from the Alexandria database"}, "ground_state": {"method": "r²SCAN", "program": "our DFT code", "energy_above_hull_meV_per_atom": 83, "magnetic_order": "none"}, "notes_on_the_results": {"notes": ["Within 1.5 eV of the Fermi level the density of states, per eV and atom and averaged over about 0.1 eV, is highest (3.82) at the upper end of that range. Within 1.5 eV of the Fermi level it is lowest (0.46) at −1.45 eV."]}, "run_times": {"this_property": ["Our DFT code, r²SCAN single point with density of states, 2 runs (5 atoms, 6×6×6 k-mesh, 1,584-point k-mesh for the density of states): 33 s each on 4 vCPUs (AMD EPYC).", "Of these, the runs added for the analysis of the shells (methods run: r²SCAN) used 2.2 vCPU-minutes.", "Of these, the runs added for the analysis of the Fermi level (methods run: r²SCAN) used 2.2 vCPU-minutes.", "A calculation may also rest on runs that weren't added for it."]}}